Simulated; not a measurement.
{"material": "amorphous Ca₀.₇Ga₀.₃O₀.₉₉N₀.₁₁ on Ge", "family": "amorphous insulators on silicon, germanium and other cubic channels", "design": {"channel": "Ge", "host": "Ca", "guest": "Ga", "share": 0.3, "nitrogen": 0.1}, "what": "one cell of amorphous Ca₀.₇Ga₀.₃O₀.₉₉N₀.₁₁", "formula": "Ca38Ga16N6O53", "method": "Quenched from the melt with the learned potential PET-MAD, which also gave the vibrations, and relaxed with its cell in r²SCAN (our DFT code). The gap with vibrations is from one snapshot, so its difference from the gap at rest is noisy. A gap is at Γ. It passes over one filled level for every 20 anions, and up to as many empty ones that are spread over fewer than ten atoms. The optical permittivity is from r²SCAN in VASP.", "check_against_measurements": {"summary": "This method failed its check, against internal photoemission from one group on 12 channels and photoemission from seven groups on silicon. Between channels, a change in the insulator's conduction edge over the channel's valence edge was 0.68 eV off (root mean square), where 0.5 was allowed and predicting no change gives 0.70. A change of insulator was 0.69 eV off for electrons, against 0.64, and 0.87 for holes, against 0.92. Without silica, both were about twice as far off as predicting no change. Against internal photoemission, the conduction edges of insulators other than silica lay 0.5 eV too low on silicon, on average, and 0.5 eV too high on germanium. Barriers for holes were 0.7 eV too high on average, and Al₂O₃'s and HfO₂'s on silicon 0.9 to 2.3 eV too high. Nine of the alloy channels weren't compared, SiGe among them. The channel's gap, which the barrier for electrons subtracts, is unchecked, as are the density, the permittivity and the bonds.", "properties": {}}, "caveats": ["By our own rule, a cell is partly crystallised if its cations' strongest Bragg peak is over half a perfect crystal's. Glassy ones have 0.15 to 0.4 of it, and some lie between.", "The hybrid's gaps of these glasses can miss those of real films by about 2 eV either way. Silica's is 9.9 eV against a measured 8.9 (Afanas'ev and Stesmans, 2000)."], "quench_ps": 13.8, "partly_crystallised": false, "gap_ev": {"r2scan": 2.553, "hse06": 3.413, "dielectric_dependent_pbe0": 4.533, "dielectric_dependent_pbe0_with_vibrations": 4.27}, "cations": {"Ca": {"anions_around": 5.263, "median_bond_angstrom": 2.347}, "Ga": {"anions_around": 4.0, "median_bond_angstrom": 1.865}}, "largest_force_left_ev_angstrom": 0.045, "structure_from_learned_potential": {"lattice_angstrom": [[12.029, 0.0, 0.0], [0.0, 12.029, 0.0], [0.0, 0.0, 12.029]], "sites_fractional": [["O", 0.0007, 0.9028, 0.7213], ["O", 0.0517, 0.0937, 0.2629], ["Ga", 0.3323, 0.8134, 0.5011], ["O", 0.0308, 0.5138, 0.8331], ["Ca", 0.6296, 0.7945, 0.8503], ["Ca", 0.9724, 0.1082, 0.6587], ["Ca", 0.5149, 0.5084, 0.3749], ["Ca", 0.6081, 0.8314, 0.1705], ["O", 0.2876, 0.4385, 0.0055], ["Ga", 0.8567, 0.4739, 0.3644], ["N", 0.1427, 0.4769, 0.1701], ["Ca", 0.4105, 0.2973, 0.0272], ["Ga", 0.2978, 0.5026, 0.1825], ["O", 0.0654, 0.6775, 0.6007], ["O", 0.6165, 0.2415, 0.8944], ["Ca", 0.6293, 0.3304, 0.2155], ["Ca", 0.6963, 0.6644, 0.6085], ["O", 0.2888, 0.7799, 0.3555], ["O", 0.7491, 0.2327, 0.0979], ["Ca", 0.2258, 0.4837, 0.8342], ["O", 0.9759, 0.3055, 0.6792], ["Ca", 0.1765, 0.9564, 0.3457], ["Ga", 0.5589, 0.0729, 0.1744], ["Ca", 0.9298, 0.2115, 0.1544], ["O", 0.6479, 0.8356, 0.6667], ["O", 0.7819, 0.7836, 0.199], ["Ca", 0.4546, 0.4326, 0.6723], ["Ga", 0.2719, 0.4318, 0.4629], ["O", 0.1249, 0.1256, 0.8117], ["O", 0.287, 0.3087, 0.7747], ["O", 0.4681, 0.8799, 0.4857], ["N", 0.1315, 0.3801, 0.4234], ["O", 0.1448, 0.8785, 0.1716], ["Ca", 0.0223, 0.6997, 0.7968], ["O", 0.8604, 0.1035, 0.8201], ["O", 0.6279, 0.4489, 0.0158], ["O", 0.7849, 0.8812, 0.9085], ["O", 0.7976, 0.0568, 0.5876], ["O", 0.9244, 0.3441, 0.3008], ["Ca", 0.6948, 0.6009, 0.1729], ["Ca", 0.8636, 0.727, 0.3573], ["Ca", 0.7715, 0.0541, 0.9743], ["Ga", 0.7157, 0.322, 0.9773], ["Ga", 0.4993, 0.2464, 0.513], ["O", 0.4454, 0.8198, 0.8208], ["O", 0.3247, 0.5469, 0.3487], ["O", 0.4376, 0.4343, 0.1811], ["O", 0.8236, 0.5767, 0.0404], ["Ca", 0.034, 0.214, 0.4029], ["O", 0.2579, 0.2304, 0.129], ["Ca", 0.2949, 0.0943, 0.5433], ["Ca", 0.0045, 0.8414, 0.5428], ["Ga", 0.3819, 0.689, 0.2787], ["O", 0.505, 0.0917, 0.5222], ["O", 0.5871, 0.2935, 0.6332], ["O", 0.1168, 0.1347, 0.5427], ["O", 0.5647, 0.3089, 0.3862], ["Ca", 0.158, 0.301, 0.63], ["Ca", 0.3613, 0.2436, 0.2916], ["O", 0.0144, 0.7748, 0.9651], ["Ca", 0.7029, 0.1675, 0.7149], ["Ca", 0.1904, 0.921, 0.737], ["O", 0.5664, 0.009, 0.0329], ["Ca", 0.6969, 0.9314, 0.4944], ["O", 0.3362, 0.0643, 0.3541], ["N", 0.3538, 0.3058, 0.5078], ["O", 0.9431, 0.047, 0.0572], ["Ca", 0.8782, 0.4544, 0.7393], ["O", 0.7398, 0.6046, 0.7948], ["N", 0.2159, 0.6979, 0.7982], ["O", 0.8177, 0.7905, 0.5189], ["Ca", 0.1578, 0.0649, 0.0945], ["Ca", 0.8477, 0.7594, 0.0249], ["O", 0.6016, 0.028, 0.8006], ["O", 0.2171, 0.9061, 0.541], ["Ca", 0.4594, 0.563, 0.01], ["O", 0.2271, 0.4954, 0.6112], ["N", 0.9759, 0.5735, 0.3383], ["O", 0.8339, 0.374, 0.9001], ["Ga", 0.7096, 0.5634, 0.9377], ["Ca", 0.8059, 0.9263, 0.7261], ["Ca", 0.9743, 0.4817, 0.0061], ["Ca", 0.6857, 0.3909, 0.5117], ["Ca", 0.3799, 0.9539, 0.9238], ["Ca", 0.1848, 0.7776, 0.0172], ["Ca", 0.9805, 0.2439, 0.8629], ["O", 0.3487, 0.7028, 0.6063], ["O", 0.5315, 0.6794, 0.2646], ["O", 0.2044, 0.9441, 0.9417], ["Ga", 0.1753, 0.3491, 0.0822], ["Ca", 0.0276, 0.514, 0.5284], ["O", 0.711, 0.4824, 0.3157], ["O", 0.3356, 0.0416, 0.7285], ["Ca", 0.0038, 0.9617, 0.9026], ["O", 0.4233, 0.5591, 0.8195], ["N", 0.5886, 0.9813, 0.2898], ["Ga", 0.5413, 0.1132, 0.9073], ["Ga", 0.473, 0.0047, 0.3925], ["Ca", 0.9647, 0.9337, 0.2057], ["Ga", 0.2067, 0.6467, 0.6458], ["O", 0.3901, 0.1399, 0.926], ["O", 0.4998, 0.2064, 0.1641], ["Ga", 0.0638, 0.4453, 0.2993], ["Ca", 0.4955, 0.9445, 0.6696], ["O", 0.3195, 0.6563, 0.1389], ["O", 0.6165, 0.6804, 0.0082], ["Ca", 0.123, 0.705, 0.2789], ["Ga", 0.2763, 0.1609, 0.8103], ["Ga", 0.3711, 0.6969, 0.7763], ["O", 0.8423, 0.4849, 0.5273], ["O", 0.5711, 0.5285, 0.5499], ["O", 0.0155, 0.8344, 0.3572], ["O", 0.0411, 0.3011, 0.0306]]}, "structure_after_r2scan": {"lattice_angstrom": [[11.963, -0.049, -0.028], [-0.049, 12.05, 0.685], [-0.028, 0.685, 12.207]], "sites_fractional": [["O", 0.0107, 0.8637, 0.7265], ["O", 0.0413, 0.103, 0.2567], ["Ga", 0.3384, 0.8205, 0.487], ["O", 0.0212, 0.5332, 0.8831], ["Ca", 0.6171, 0.8114, 0.8524], ["Ca", 0.922, 0.1868, 0.6239], ["Ca", 0.5211, 0.5227, 0.3873], ["Ca", 0.6089, 0.8708, 0.2143], ["O", 0.2925, 0.443, 0.9808], ["Ga", 0.8576, 0.45, 0.3326], ["N", 0.1565, 0.5001, 0.1585], ["Ca", 0.4066, 0.2905, 0.0134], ["Ga", 0.3065, 0.5252, 0.1949], ["O", 0.0795, 0.6589, 0.5303], ["O", 0.6376, 0.2006, 0.9012], ["Ca", 0.6099, 0.3585, 0.2101], ["Ca", 0.6791, 0.676, 0.6258], ["O", 0.2912, 0.7956, 0.3446], ["O", 0.7267, 0.2186, 0.128], ["Ca", 0.1921, 0.4677, 0.8265], ["O", 0.0023, 0.3503, 0.7038], ["Ca", 0.1826, 0.9689, 0.3221], ["Ga", 0.6104, 0.1152, 0.1853], ["Ca", 0.922, 0.2095, 0.1433], ["O", 0.6537, 0.853, 0.6725], ["O", 0.7659, 0.783, 0.1943], ["Ca", 0.4581, 0.4235, 0.6775], ["Ga", 0.2692, 0.4271, 0.4569], ["O", 0.1464, 0.1222, 0.8844], ["O", 0.3024, 0.3009, 0.7822], ["O", 0.476, 0.8859, 0.4838], ["N", 0.1324, 0.3825, 0.4069], ["O", 0.171, 0.9415, 0.1448], ["Ca", 0.0589, 0.7138, 0.8578], ["O", 0.863, 0.11, 0.7966], ["O", 0.6084, 0.4222, 0.996], ["O", 0.7845, 0.88, 0.8992], ["O", 0.7828, 0.0697, 0.5877], ["O", 0.9402, 0.3643, 0.2383], ["Ca", 0.6648, 0.6238, 0.1713], ["Ca", 0.8588, 0.7267, 0.3513], ["Ca", 0.7799, 0.0452, 0.9585], ["Ga", 0.7032, 0.3005, 0.9865], ["Ga", 0.4909, 0.2489, 0.5189], ["O", 0.4237, 0.8063, 0.7901], ["O", 0.3239, 0.558, 0.3503], ["O", 0.4446, 0.4618, 0.1823], ["O", 0.7983, 0.5641, 0.0516], ["Ca", 0.0292, 0.2234, 0.3866], ["O", 0.2689, 0.2552, 0.1392], ["Ca", 0.2745, 0.0962, 0.5379], ["Ca", 0.002, 0.8297, 0.5373], ["Ga", 0.3832, 0.7062, 0.2778], ["O", 0.4994, 0.0948, 0.5334], ["O", 0.5836, 0.2856, 0.6344], ["O", 0.0929, 0.1536, 0.5539], ["O", 0.5525, 0.3219, 0.3891], ["Ca", 0.175, 0.2924, 0.6401], ["Ca", 0.3713, 0.2554, 0.2899], ["O", 0.0055, 0.8016, 0.0292], ["Ca", 0.6706, 0.138, 0.7191], ["Ca", 0.1992, 0.8779, 0.7153], ["O", 0.6016, 0.0153, 0.071], ["Ca", 0.7013, 0.9438, 0.4962], ["O", 0.3397, 0.0762, 0.3611], ["N", 0.3444, 0.2984, 0.514], ["O", 0.948, 0.071, 0.0319], ["Ca", 0.8861, 0.4672, 0.7927], ["O", 0.7391, 0.5885, 0.7992], ["N", 0.2104, 0.6637, 0.7578], ["O", 0.815, 0.7855, 0.5137], ["Ca", 0.1568, 0.1218, 0.0808], ["Ca", 0.8352, 0.7517, 0.0293], ["O", 0.556, 0.9992, 0.832], ["O", 0.2205, 0.906, 0.527], ["Ca", 0.4433, 0.5588, 0.9844], ["O", 0.2262, 0.4777, 0.5979], ["N", 0.9642, 0.5669, 0.3346], ["O", 0.8426, 0.344, 0.9412], ["Ga", 0.6923, 0.5553, 0.9413], ["Ca", 0.8316, 0.9272, 0.7229], ["Ca", 0.9564, 0.4668, 0.0483], ["Ca", 0.6915, 0.3796, 0.5048], ["Ca", 0.3603, 0.9293, 0.8974], ["Ca", 0.1817, 0.7854, 0.0747], ["Ca", 0.9852, 0.2275, 0.8804], ["O", 0.3508, 0.6888, 0.5783], ["O", 0.5329, 0.7009, 0.283], ["O", 0.196, 0.8553, 0.9014], ["Ga", 0.1869, 0.3754, 0.0801], ["Ca", 0.0145, 0.4725, 0.5246], ["O", 0.7081, 0.4866, 0.3106], ["O", 0.3128, 0.0413, 0.731], ["Ca", 0.0338, 0.9621, 0.9027], ["O", 0.446, 0.5539, 0.7968], ["N", 0.6134, 0.0197, 0.3163], ["Ga", 0.5377, 0.0864, 0.9431], ["Ga", 0.4824, 0.0272, 0.3984], ["Ca", 0.9839, 0.9331, 0.1755], ["Ga", 0.2037, 0.6273, 0.6142], ["O", 0.3863, 0.1148, 0.9485], ["O", 0.5014, 0.2195, 0.1627], ["Ga", 0.0676, 0.4603, 0.2828], ["Ca", 0.4877, 0.944, 0.6637], ["O", 0.3345, 0.6784, 0.1395], ["O", 0.6002, 0.6663, 0.9913], ["Ca", 0.1225, 0.6843, 0.3536], ["Ga", 0.2858, 0.1521, 0.8251], ["Ga", 0.3674, 0.677, 0.7463], ["O", 0.8735, 0.3536, 0.4696], ["O", 0.5952, 0.5271, 0.5511], ["O", 0.0196, 0.835, 0.3448], ["O", 0.062, 0.3042, 0.0319]]}, "run_times": ["r²SCAN and HSE06 on the channel's crystal in our DFT code (8 atoms): 44 s on 16 vCPUs (Intel Xeon).", "melt, quench and vibrations of the glass with PET-MAD, 6 runs (113 atoms): 1,853 to 2,839 s each on 4 vCPUs (AMD EPYC).", "r²SCAN relaxation of the glass in our DFT code, 6 runs (113 atoms): 197 to 545 s each on 16 vCPUs (AMD EPYC).", "levels of the glass in our DFT code, once with HSE06 and twice with dielectric-dependent PBE0, 6 runs (113 atoms): 411 to 790 s each on 16 vCPUs (AMD EPYC, Intel Xeon).", "melt and quench of the insulator on the channel with PET-MAD, 10 runs (250 atoms): 606 to 1,412 s each on 16 vCPUs (AMD EPYC, Intel Xeon).", "r²SCAN relaxation of the stack in our DFT code, 10 runs (250 atoms): 272 to 870 s each on 16 vCPUs (AMD EPYC)."]}